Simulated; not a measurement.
{"film": "amorphous In–Ga oxide (In:Ga = 1:1)", "defect": "one added H", "method": "Plane-wave PAW DFT in VASP 6.6.1, with the potentials In_d, Ga_d_GW, Zn, O and H, at 450 eV, in a periodic amorphous cell of about 72 metal atoms, made self-consistent at the one k-point (¼, ¼, ¼). Each run begins with a rough one in PBEsol, which in a charged cell gives a BRMIX warning, as it starts from neutral atoms. Every run is a single point at a structure that r²SCAN relaxed in our DFT code, in a cell that a learned potential had quenched. A defect's structure is a minimum from a search about one site. It needn't be the lowest there, nor its charge the stable one. The cell has one defect for about 100 O, and a uniform background cancels any charge. Its O are matched to the perfect film's by the least movement, which also names any vacant site, and a distance from the defect is from the nearest of that site and its H. r²SCAN and LAK are meta-GGAs, and HSE06 is a screened hybrid. A shift is a core electron's binding energy, as XPS sees it, less its element's mean in the perfect cell. An initial-state shift has no hole, and is that of the depth of r²SCAN's 1s level, for the metals too. A shift with the hole comes from the cost in total energy of taking an electron from one atom's O 1s, In 3d, Ga 2p or Zn 2p shell and out of the cell, while the valence electrons relax, without spin, and the atoms and the other core electrons are held. That cost less the 1s level's depth is set against its mean over eight O, or two atoms of that metal, drawn at random from the perfect cell, and the difference is added to the initial-state shift. A defect's cell is aligned with the perfect one on the levels of the half of the atoms that lie furthest from the defect. The atoms described are any hydroxyl's O, the nearest metal to any H on metal and, where electrons are trapped, the nearby metal or pair of metals whose spheres gain most s electrons in r²SCAN. Beside an H, those must also match the metals that hold the electrons in our DFT code. If that leaves no O or no metal, the most changed one is added, which is that within 4 Å whose 1s level the defect moves most, up or down. In, Ga and Zn count as bonded to O within 2.65, 2.35 and 2.5 Å, and to H within 2.45, 2.2 and 2.25, and H to O within 1.3.", "film's_making": "The film is modelled by 8 cubic, periodic and stoichiometric cells of 180 atoms, with no surface and no hydrogen of their own. A learned potential cooled each from a melt, at 10 K/ps from 1,900 to 700 K, at no pressure. r²SCAN relaxed the cells to zero pressure, though a cube keeps a shear stress of about 1 GPa, and aged them: it put a vacancy (neutral, and +2) or a proton at each O, or a hydride beside each metal atom, relaxed, undid that and relaxed again, and kept any form that was over 0.04 eV lower with no O–O or metal–metal bond. A wider search can still find lower ones. A sputtered or ALD film isn't made so, and its structure may differ.", "known_errors": "An initial-state shift can have the wrong sign beside a defect: in our first 450 or so defects, r²SCAN's hole added 0.4 to 1.0 eV at a hydroxyl, and took 0.3 to 1.0 eV from a metal with trapped electrons, 0.2 ± 0.1 from a hydride's metal and 0.1 ± 0.2 from an O beside a vacancy. Beside a charged defect that was alone, with no free carriers, the shifts would be roughly 0.2 eV higher for each positive charge and lower for each negative one, which can be 100% of them, and that isn't added. The few drawn atoms leave the zero of the shifts with a hole unsure by about 0.04 eV, or 8% of a shift of 0.5 eV. In five defects' cells, a cutoff of 600 eV or four k-points moved r²SCAN's shifts by at most 0.01 eV, or 2% of their mean size. Between gases, such shifts were within about 5% of those of PySCF with all electrons, though each metal had only two or three gases. No larger cell was tried, and no second code has repeated a film.", "lab_check": "Against hydroxyls' measured O 1s shifts in eight crystalline hydroxides and oxyhydroxides, r²SCAN's were 14% (0.16 eV) off on average, mostly too small, which passes our bar of 25%. LAK's and HSE06's were 12% off. In amorphous InGaZnO₄, ZnGa₂O₄ and ZnAl₂O₄, seven separations of O 1s from a metal's line, less the same in that metal's own oxide, were 92% (0.23 eV) off in r²SCAN, which misses that bar, though the sources themselves scatter by 0.1 to 0.3 eV. The shifts of metal–metal bonds in GaSe and InSe had the right sign and were 33% too small, but are too few for a test. No shift at a vacancy or a hydride was checked.", "series": "XPS shifts: added H atoms in amorphous In–Ga oxide (In:Ga = 1:1)", "cell": {"name": "cell 2, site 133", "atoms_with_no_defect": "In36 Ga36 O108", "side_Å": 13.21, "film's_density_g/cm³": 6.02}, "charge": "−1", "hydrogen_is": "a hydroxyl", "atoms_within_4_Å_of_the_defect_or_described_below,_by_their_numbers_in_this_cell,_xyz_in_Å": "H 180: 0.00 0.00 0.00; O 135: 0.92 0.05 0.39; O 145: -1.44 0.07 -0.56; Ga 37: -1.31 1.90 -0.77; Ga 50: 1.12 -1.01 1.92; Ga 61: 1.88 1.75 0.23; O 137: 0.10 2.73 0.17; O 100: 0.85 -2.56 0.83; O 157: 1.77 1.48 -1.77; In 6: -1.32 -1.21 -2.34; O 131: 0.80 -1.02 -2.74; In 26: -2.84 -0.49 1.17; In 24: 2.67 -0.42 -1.76; Ga 51: -0.86 -3.10 0.28; O 173: -1.80 -2.31 1.62; O 133: 1.90 1.75 2.20; O 174: -2.14 -2.55 -1.07; O 138: -1.03 2.20 -2.60; O 120: 0.20 -1.00 3.46; O 93: 3.54 0.73 0.00; O 85: 2.93 -1.30 1.73; In 3: 0.40 0.89 -3.69; In 10: 0.34 3.11 2.42; In 2: -3.03 2.41 1.98", "about_this_form": ["In r²SCAN this form's highest filled level lies over the conduction edge or within 0.3 eV of it, so in a larger cell the band may take its electrons.", "Its H is bonded as at charge +1, and metals nearby trap the two further electrons. Except in Ga-rich films with no In, such forms nearly always lie over their site's form at +1 in HSE06, even with the Fermi level at the conduction edge.", "The film doesn't go back once this defect is undone, so its changes include a lasting rearrangement."], "atoms": [{"line": "O 1s of atom 135", "is": "a hydroxyl's O", "neighbours_(and_how_many_O_each_metal_has)": "Ga at 1.88 Å (4 O), Ga at 1.96 Å (6 O); H at 1.002 Å", "from_the_defect_Å": 1.0, "in_the_perfect_film": "In at 2.12 Å (5 O), In at 2.19 Å (6 O), In at 2.22 Å (6 O), Ga at 2.22 Å (5 O)", "moved_from_there_Å": 3.3, "initial-state_shift_in_r²SCAN_eV": 0.33, "of_which_the_change_from_the_perfect_film_eV": 0.65, "shift_with_the_hole_eV": {"r²SCAN": 1.01, "LAK": 1.1, "HSE06": 0.99}}, {"line": "In 3d of atom 2", "is": "a metal with a share of the trapped electrons", "neighbours": "O at 2.10, 2.17, 2.40 and 2.64 Å; nearest metal In at 3.02 Å", "from_the_defect_Å": 4.35, "in_the_perfect_film": "O at 2.04, 2.10, 2.12, 2.23 and 2.32 Å; nearest metal In at 3.20 Å", "moved_from_there_Å": 0.92, "s_electrons_gained_in_r²SCAN": 0.2, "initial-state_shift_in_r²SCAN_eV": 0.26, "of_which_the_change_from_the_perfect_film_eV": 0.03, "shift_with_the_hole_eV": {"r²SCAN": -0.56, "LAK": -0.56, "HSE06": -0.65}}, {"line": "In 3d of atom 26", "is": "a metal with a share of the trapped electrons", "neighbours": "O at 2.14, 2.16, 2.30, 2.31 and 2.38 Å; nearest metal In at 3.02 Å", "from_the_defect_Å": 3.11, "in_the_perfect_film": "O at 2.13, 2.15, 2.19, 2.20, 2.27 and 2.58 Å; nearest metal Ga at 3.11 Å", "moved_from_there_Å": 0.27, "s_electrons_gained_in_r²SCAN": 0.06, "initial-state_shift_in_r²SCAN_eV": 0.54, "of_which_the_change_from_the_perfect_film_eV": 0.29, "shift_with_the_hole_eV": {"r²SCAN": -0.08, "LAK": -0.09, "HSE06": -0.14}}], "other_atoms_within_4_Å": {"columns": "the atom (and its neighbours), its distance from the defect in Å, its initial-state shift in r²SCAN, and the change in that from the perfect film, in eV", "rows": ["O 145 (In2Ga) 1.55 0.31 0.46", "Ga 37 (4 O, was 5 O) 2.44 0.22 0.34", "Ga 50 (4 O) 2.44 -0.08 -0.10", "Ga 61 (6 O, was 5 O) 2.58 -0.04 -0.34", "O 137 (InGa3) 2.74 0.39 0.30", "O 100 (Ga3) 2.82 -0.06 -0.42", "O 157 (In2Ga2) 2.91 -0.33 -0.44", "In 6 (5 O) 2.94 0.41 0.22", "O 131 (In3Ga) 3.03 0.20 0.04", "In 24 (5 O) 3.23 0.45 -0.19", "Ga 51 (4 O) 3.23 0.23 0.29", "O 173 (In2Ga) 3.35 -0.07 0.15", "O 133 (In2Ga, was InGa2) 3.39 -0.20 -0.60", "O 174 (In2Ga) 3.49 0.47 0.21", "O 138 (In2Ga2) 3.56 0.56 0.33", "O 120 (In2Ga) 3.61 -0.26 0.19", "O 93 (In2Ga2) 3.62 0.35 -0.20", "O 85 (Ga3) 3.64 -0.31 -0.09", "In 3 (6 O) 3.82 0.30 0.04", "In 10 (5 O, was 6 O) 3.95 0.13 -0.09"]}, "initial-state_shifts_in_r²SCAN_of_the_cell's_107_O_other_than_a_hydroxyl's": {"mean_change_from_the_perfect_film_of_the_12_within_4_Å_eV": -0.01, "greatest_eV": {"here": 1.09, "at_the_same_sites_in_the_perfect_film": 1.05}, "number_over_+0.8_eV": {"here": 1, "at_the_same_sites_in_the_perfect_film": 2}}, "rough_addition_to_the_shifts_beside_the_defect_if_it_were_alone,_with_no_background_or_free_carriers,_as_a_point_charge_in_the_film's_calculated_static_permittivity_eV": -0.2, "mean_seconds_for_one_hole_on_16_vCPUs,_with_the_last_two_starting_from_r²SCAN's_orbitals": {"the start in PBEsol": 331, "r²SCAN": 497, "LAK": 654, "HSE06": 3168}, "run_times": ["r²SCAN ground state, with core levels and field gradients, in VASP, 2 runs (180 to 181 atoms): 407 to 758 s each on 16 vCPUs (AMD EPYC).", "single points with a core hole in r²SCAN, then LAK, then HSE06, in VASP, 3 runs (181 atoms): 3,987 to 5,662 s each on 16 vCPUs (AMD EPYC, Intel Xeon).", "LAK ground state, with core levels and field gradients, in VASP (181 atoms): 1,172 s on 16 vCPUs (AMD EPYC).", "HSE06 ground state, with core levels and field gradients, in VASP (181 atoms): 2,707 s on 16 vCPUs (Intel Xeon)."]}